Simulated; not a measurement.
{"formula": "KYbW2O8", "space_group": "C2/c", "property": "a calculation that gave no result", "of": "the optical frequencies, with the atoms that move in each", "method": {"name": "lattice dynamics at Γ, starting from the crystal as relaxed in revPBE", "program": "our DFT code", "in_general": "The harmonic frequencies at the zone centre of the primitive cell are calculated in the ground state's own method and magnetic order, for a metal or an insulator. They leave out the longitudinal shift, anharmonicity and the rest of the zone, so they can't show that a crystal is stable. Against 15 or more crystals' measurements, r²SCAN's and HSE06's highest frequency was typically 2 or 3% off, more if soft. Our DFT code gives the force constants, or VASP the forces on displaced atoms, from which our own scripts take them. The scripts impose the crystal's symmetry and the acoustic sum rule, and find the modes."}, "notes": ["Its times may leave out other runs that it had begun."], "structure": {"cell": {"a": 11.093, "b": 10.511, "c": 7.736, "beta": 131.61}, "sites": [["K", "4e", 0, 0.2022, 0.25], ["Yb", "4e", 0, 0.7755, 0.25], ["W", "8f", 0.1955, 0.5031, 0.7336], ["O", "8f", 0.0156, 0.3921, 0.9585], ["O", "8f", 0.1407, 0.094, 0.703], ["O", "8f", 0.1902, 0.4255, 0.4387], ["O", "8f", 0.2078, 0.1475, 0.1187]], "relaxed_in": "revPBE", "starting_structure": "a calculated one from the Materials Project"}, "notes_on_the_results": {"notes": ["The electrons, or their response, did not reach self-consistency."]}, "run_times": {"this_calculation": ["Our DFT code, revPBE DFPT Γ-point phonons with their ground state, with its SCF unconverged, 2 runs (24 atoms, 288 k-points, spin-polarised): 67 min to 4.1 h each on 16 vCPUs (Intel Xeon)."]}}